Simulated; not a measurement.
{"property": "migration barrier, by several methods", "host": "In2O3", "host_structure": "bixbyite", "defect": "interstitial W", "charge": 6, "unpaired_electrons": 0, "definition": "The highest point of the lowest path that was found on which the guest can travel without end in at least one direction, counted from the defect's lowest form (a form is a relaxed local minimum), at a fixed charge and spin. As for diffusion in equilibrium, the path needn't pass through that form, though a guest that starts there has to get out of it first. The guest may take a host atom's site while that atom stays beside it (within 3.3 Å for the lowest form, unless the path has a lower one, and about 4.7 Å on the way, or 0.3 Å more in the larger cell). It leaves out the energy to form the defect, and any trapping at others. That path is r²SCAN's, for travel in all three dimensions. A rough first look in r²SCAN tried the charges +6, +5, +4, +3 and +2, and set aside +3 and +2, for which it had no lowest form that held its carriers. This one was taken as the lowest of the rest over part of the gap. It needn't be the stable one at a given Fermi level.", "in_every_method": "The structures are r²SCAN's, in fixed supercells on the host's r²SCAN lattice, and the other methods' values are at those. A method shares the doubts of those that it builds on. There is no zero-point, thermal or spin–orbit term, and the two functionals have no added dispersion term. The values are for supercells with no spin polarisation, and a state with opposite moments on two parts of the defect can be lower. A charged cell has a uniform background, and no correction, which would nearly cancel in a barrier.", "check_against_measurements": "The only measured barriers of interstitials in oxides were of H, Li and He in TiO₂, SnO₂ and In₂O₃. The methods agreed far better with each other than with those. The search can miss a lower form or path, which no later method would mend, and a measured barrier can include trapping or be along a harder direction.", "methods": [{"method": "r²SCAN", "program": "dft", "how": "Plane-wave PAW DFT, on the host's r²SCAN lattice, with the supercell fixed and all atoms free. Forms were relaxed from many starts and joined by climbing-image elastic bands, in r²SCAN at 420 eV, in 80 sites with one mean-value k-point. The search then went on from its low forms and hops in 320 sites with one mean-value k-point. In all it took 155 relaxations and 76 bands in r²SCAN. r²SCAN's barrier is from single points on the deciding structures, at 520 eV with 2×2×2 k-points. Those runs were made earlier, and aren't among the times below.", "known_error": "It missed 5 measured barriers in oxides by 0.42 eV on average (at worst 1.16 too low).", "doubts": ["Some of these results are doubtful; see the notes after them."], "barrier_eV": 1.99, "notes_on_the_results": {"doubts": ["r²SCAN's barrier changed by -1.14 eV from the smaller supercell to the larger, so it may not be converged in the cell's size.", "In r²SCAN a form with the displaced host atom further from the guest, or the host further rearranged, lies up to 1.2 eV below the lowest compact form. It isn't the zero here, so the barrier may be too low by that much, or the defect may break up before it travels."]}}, {"method": "HSE06", "program": "dft", "how": "r²SCAN's value, plus the change from r²SCAN to HSE06 in self-consistent single points, in 80 sites at 520 eV with one mean-value k-point.", "known_error": "It missed 5 measured barriers in oxides by 0.44 eV on average (at worst 1.17 too low).", "doubts": ["Some of these results are doubtful; see the notes after them."], "barrier_eV": 1.94, "notes_on_the_results": {"doubts": ["r²SCAN's value in the smaller cell, where this and the later corrections are taken, differs from the larger cell's by 1.14 eV."]}}, {"method": "RPA+ on r²SCAN's orbitals", "program": "dft", "how": "r²SCAN's value, plus the change from r²SCAN to exact exchange with random-phase correlation and a local short-range correction, evaluated once on r²SCAN's orbitals. That is for the whole cell of 80 sites at 500 eV, without the cores' correlation, at the one k-point (½, ½, 0).", "known_error": "It missed 5 measured barriers in oxides by 0.47 eV on average (at worst 1.16 too low). Another k-point moved its change by up to 0.24 eV in a test with a small gap, and by 0.03 or less in four others.", "barrier_eV": 1.97, "each_run_with_its_scf": ["19.3 minutes on 32 vCPUs, with 21 GiB", "20.4 minutes on 32 vCPUs, with 21 GiB"]}, {"method": "RPA+ on HSE06's orbitals", "program": "dft", "how": "HSE06's value, plus the change from HSE06 to exact exchange with random-phase correlation and a local short-range correction, evaluated once on HSE06's orbitals. That is for the whole cell of 80 sites at 500 eV, without the cores' correlation, at the one k-point (½, ½, 0).", "known_error": "It missed 5 measured barriers in oxides by 0.47 eV on average (at worst 1.16 too low). Other k-points moved its change by up to 0.05 eV in five hops in Si and Ge.", "barrier_eV": 1.97, "each_run_with_its_scf": ["29.5 minutes on 32 vCPUs, with 28 GiB", "23.4 minutes on 32 vCPUs, with 28 GiB"]}, {"method": "CCSD(T) embedded in RPA+", "program": "dft", "how": "The value in RPA+ on HSE06's orbitals, plus the change when coupled cluster with singles, doubles and perturbative triples replaces it for a region around the defect, in the same cell and at the same k-point. It keeps about 8 to 11 virtual natural orbitals for each occupied one, with an MP2 correction for more. The rest of the crystal stays in RPA+.", "known_error": "It missed 5 measured barriers in oxides by 0.46 eV on average (at worst 1.13 too low). A larger region or more virtual orbitals moved it by up to 0.03 eV in five simple closed-shell hops.", "why_null": "It wasn't run, since a region of whole shells, with all the nearest neighbours of the atoms that change, would have over about 48 occupied orbitals, the limit that was set for these machines' memory.", "barrier_eV": null}], "structures": {"about": "r²SCAN's places in the smaller cell, in Å, of the atoms near the change, at the minimum and then at the saddle, where like atoms are paired by nearness. The saddle needn't lie beside the minimum, so the arrows needn't show a single hop, and an atom's periodic image may be nearer to the guest than the place that is shown.", "unit_cell_ang": [[10.157, 0.0, 0.0], [0.0, 10.157, 0.0], [0.0, 0.0, 10.157]], "supercell_ang": [[0.0, 10.157, 0.0], [10.157, 0.0, 0.0], [0.0, 0.0, -10.157]], "atoms": ["W 0.00 0.00 0.00 → 0.33 -0.39 -1.93", "O 1.36 0.14 1.35 → 2.00 0.09 1.82", "O 1.90 2.10 -3.41 → 1.43 1.26 -2.92", "O 1.88 -2.59 -3.80 → 1.64 -2.12 -3.24", "In 1.46 2.28 1.45 → 0.68 1.22 0.72", "In 0.57 -1.83 -2.40 → 0.48 -3.45 -2.09", "O -0.76 1.46 -0.70 → -0.55 1.00 -1.15", "O -0.46 -0.24 -3.31 → -0.57 -0.34 -3.51", "O 1.46 -0.27 -1.15 → 1.79 -0.31 -0.86", "O -0.73 -1.58 -0.61 → -0.54 -1.76 -1.09", "O -1.07 -0.40 1.52 → -0.78 -0.30 1.39", "O -0.60 2.58 1.90 → -0.54 2.53 1.77", "O -0.96 -3.04 -3.21 → -1.10 -3.26 -3.44", "O 1.76 -3.04 -0.97 → 2.01 -3.27 -0.68", "In 3.41 -1.44 -4.64 → 3.27 -1.38 -4.55", "O 1.85 2.62 -0.61 → 1.76 2.59 -0.55", "In 3.18 1.08 3.53 → 3.06 1.09 3.37", "In 0.45 1.14 -4.70 → 0.39 1.14 -4.80", "In 3.06 1.19 -1.83 → 3.21 1.11 -1.74", "In 0.45 -4.00 -4.59 → 0.37 -3.99 -4.86", "In 2.70 3.69 -4.66 → 2.76 3.82 -4.78", "In 2.78 -1.62 0.33 → 2.83 -1.51 0.57", "In 3.04 -3.97 -2.51 → 3.26 -3.90 -2.32", "O -0.55 -5.38 -0.90 → -0.46 -5.15 -0.99", "O 3.66 1.97 1.68 → 4.12 2.07 1.80", "In 0.46 -1.19 3.08 → 0.49 -1.11 2.98", "In 0.53 3.34 -2.14 → 0.54 3.26 -2.14", "O 1.46 -5.29 -3.21 → 1.40 -5.22 -3.18", "O 1.79 4.55 1.43 → 1.90 4.60 1.59", "O 1.43 2.41 3.83 → 1.47 2.51 4.23", "O 1.87 -0.32 4.42 → 1.78 -0.30 4.53", "O -0.88 2.52 -3.50 → -0.95 2.56 -3.49", "O 4.59 -2.62 -3.20 → 4.61 -2.59 -3.20", "O 1.47 -2.63 1.81 → 1.53 -2.65 1.94", "In 0.30 4.16 3.17 → 0.46 3.93 3.04", "In 3.51 3.82 0.29 → 3.42 3.65 0.49", "In -2.12 -4.08 -1.82 → -2.34 -4.06 -1.91", "In 0.58 -4.11 0.46 → 0.67 -4.13 0.73", "O 4.12 0.16 -3.30 → 4.19 0.16 -3.30", "In -2.73 -1.38 0.47 → -2.38 -1.32 0.45", "In -2.12 1.04 -2.48 → -2.32 1.18 -2.52", "O 4.13 -3.00 -5.98 → 4.04 -2.95 -5.89", "O 1.86 -4.94 -5.97 → 1.87 -4.87 -5.98", "O -0.51 -2.65 -5.98 → -0.57 -2.63 -6.12", "O 4.25 2.58 -5.60 → 4.20 2.55 -5.59", "In -1.76 -1.42 -4.64 → -1.84 -1.47 -4.79"]}, "run_times": ["r²SCAN single point, in the DFT code, 2 runs (81 atoms): 8 s each on 16 vCPUs (AMD EPYC).", "HSE06 single point, in the DFT code, 2 runs (81 atoms): 51 s each on 16 vCPUs (AMD EPYC).", "RPA+ single point on r²SCAN's orbitals, in the DFT code, 2 runs (81 atoms): 1,161 to 1,226 s each on 32 vCPUs (AMD EPYC).", "RPA+ single point on HSE06's orbitals, in the DFT code, 2 runs (81 atoms): 1,405 to 1,771 s each on 32 vCPUs (AMD EPYC)."]}